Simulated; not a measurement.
{"formula": "Dy5Si3C", "space_group": "P6_3/mcm", "property": "orbital make-up of the electronic states", "method": {"name": "r²SCAN, with Löwdin's projections of the states", "program": "our DFT code", "known_error": "In our tests on 61 crystals, our DFT code and VASP agreed within 0.05 eV on a centre and 1 point on a share nine times in ten, but another choice of orbitals often changes a share by 10 to 60% of itself, and typically moves a centre by 0.1 eV, or by 0.3 for an early metal's d and 0.7 for a metal's p."}, "notes": ["Our DFT code projects the states on free atoms' orbitals, made orthogonal by Löwdin's method, and our own script averages over energy, so counts and shares are approximate.", "A shell's centre is the mean energy of the middle 80% of its filled states, over all its element's atoms, and its marks are the means around their 10% and 90% points. Its count includes its share of the bonds, so a formally empty shell has one too.", "Energies are from the Fermi level, and states are counted down to −17 eV. A shell may have gaps between its marks, so its centre is a mean and needn't be a level. Weight in a distant band can pull a mark far out, and the centre too.", "Densities of states are of both spins, and are converged to about 5%, except beside narrow peaks and in dips. Those at the Fermi level are averaged over about 0.1 eV, so beside a steep edge they take in its tail.", "The rest of the states lies in shells that aren't named, such as most elements' outer s, or in no orbital, as between the atoms. Most metals' empty p shells aren't projected on, so their neighbours' counts and shares take in part of that weight.", "The d shell of Dy is wide enough to take in part of the neighbours' states, so its weight in the filled states and at the Fermi level can be too high.", "The remaining notes are on the crystal's structure and ground state.", "Dy is calculated as trivalent, with its 4f electrons held in the core, so their moment and levels are left out. Its PAW file is pslibrary's, regenerated with an added f projector that was set by agreement with VASP."], "structure": {"cell": {"a": 8.423, "c": 6.446}, "sites": [["Dy", "4d", "1/3", "2/3", 0], ["Dy", "6g", 0.2217, 0, 0.25], ["Si", "6g", 0.5891, 0, 0.25], ["C", "2b", 0, 0, 0]], "relaxed_in": "r²SCAN", "starting_structure": "a calculated one from the Materials Project"}, "values": {"filled_shells": {"Dy 5d": {"electrons_per_atom": 2.0, "centre_eV": null, "lower_mark_eV": null, "upper_mark_eV": -0.4}, "Si 3p": {"electrons_per_atom": 3.1, "centre_eV": -1.75, "lower_mark_eV": -3.3, "upper_mark_eV": -0.5}, "C 2p": {"electrons_per_atom": 3.2, "centre_eV": -1.67, "lower_mark_eV": -3.1, "upper_mark_eV": -0.5}}, "states_at_the_fermi_level_per_eV_per_atom": 0.73, "mean_states_per_eV_per_atom_in_ranges_from_the_fermi_level": {"−1.5 to 0 eV": 0.71, "−0.3 to 0 eV": 0.68, "0 to 0.3 eV": 0.39, "0 to 1.5 eV": 0.45}, "shares_at_the_fermi_level_percent": {"Dy 5d": 53, "Si 3p": 31, "C 2p": 12, "the rest": 4}, "states_at_the_fermi_level_per_eV_per_atom_of_its_element": {"Dy 5d": 0.7, "Si 3p": 0.67, "C 2p": 0.79}}, "ground_state": {"method": "r²SCAN", "program": "our DFT code", "energy_above_hull_meV_per_atom": 45, "magnetic_order_without_4f_moments": "none"}, "notes_on_the_results": {"notes": ["Part of Dy 5d lies far down, among the s bands, which pull its lower mark down to −7.1 eV, and can pull its centre too, which comes out at −2.23 eV, so neither is given as a value.", "Within 1.5 eV of the Fermi level the density of states, per eV and atom and averaged over about 0.1 eV, is highest (1.04) at −1.15 eV. It stays above half of that from −2.53 to −0.53 eV, which reaches beyond those 1.5 eV. Within 1.5 eV of the Fermi level it is lowest (0.18) at +0.25 eV."]}, "run_times": {"this_property": ["Our DFT code, r²SCAN single point with density of states (18 atoms, 150 k-points, 810-point k-mesh for the density of states): 18 s on 16 vCPUs (AMD EPYC)."]}}